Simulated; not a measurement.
{"formula": "CaCO3", "space_group": "R-3c", "property": "the electronic and static permittivities, Born charges and optical vibrations at Γ", "method": {"name": "the dielectric response, starting from the crystal as relaxed in B3LYP", "program": "our DFT code", "run_in": "B3LYP", "as_run": ["Our DFT code calculated the response to a field and the vibrations at Γ by perturbation theory in B3LYP, for the relaxed crystal. The force constants come from a coarser k-mesh than usual, and are corrected by the change that r²SCAN shows between the two."], "by_quantity": ["birefringence: B3LYP, of the electrons alone, at long wavelengths; in size", "refractive index: B3LYP, of the electrons alone, at long wavelengths"], "in_general": "Perturbation theory gives the electronic permittivity and, except in most magnets, the Born charges. Where it can't take the ground state's functional, another stands in. Harmonic vibrations give the ions' part. Against measurements, r²SCAN's electronic permittivity was typically 5% off (HSE06's 2%), at worst 31% high or 66% low, and the top frequency 3%. Across 120 crystals, r²SCAN's static permittivity was typically 4% off below 20, and 21% above. Our DFT code gives the electrons' response and force constants. A repeat uses VASP. Our own scripts take slopes where runs give only forces or Berry phases, impose symmetry and sum rules, find the modes, and apply Gonze and Lee's formulas."}, "notes": ["Our DFT code calculated the response to a field and the vibrations at Γ by perturbation theory in B3LYP, for the relaxed crystal. The force constants come from a coarser k-mesh than usual, and are corrected by the change that r²SCAN shows between the two."], "structure": {"cell": {"a": 5.033, "c": 17.256}, "sites": [["Ca", "6b", 0, 0, 0], ["C", "6a", 0, 0, 0.25], ["O", "18e", 0.2553, 0, 0.25]], "relaxed_in": "B3LYP", "starting_structure": "a measured one from the Crystallography Open Database"}, "values": {"electronic_permittivity": 2.52, "static_permittivity": 7.5, "refractive_index": 1.587, "birefringence": 0.16, "lowest_optical_vibration_at_Γ_in_cm⁻¹": 122, "highest_vibration_at_Γ_without_the_longitudinal_shift_in_cm⁻¹": 1444, "highest_vibration_at_Γ_with_the_longitudinal_shift_in_cm⁻¹": 1564}, "notes_on_the_results": {"notes": ["Electronic permittivity ε∞, with the ions held: 2.68 in the plane of a and b and 2.18 along c, with a mean of 2.52. Well below the gap and above the vibrations, the mean gives a refractive index of 1.587, and the birefringence is 0.160, with the lower index for a field along c.", "Born charges in e, as means over directions: Ca +2.43, C +2.28 (principal values +0.37, +3.24 and +3.24), O −1.57 (principal values −2.58, −1.32 and −0.82).", "Static permittivity, with the ions free and the cell held: 7.97 in the plane of a and b and 6.58 along c, with a mean of 7.51. Of the 4.99 that the ions add to the mean, 1.45 comes from the vibration at 277 cm⁻¹ (kinetic energy 51% O and 44% Ca), 1.06 from that at 126 cm⁻¹ (72% O and 27% Ca) and 0.84 from that at 122 cm⁻¹ (78% O and 20% Ca). The polar vibrations' mean frequency, weighted by what each adds and taken over inverse squares, is 175 cm⁻¹.", "Optical vibrations at Γ, without the longitudinal shift, run from 122 to 1444 cm⁻¹, and number 27. The lowest one's kinetic energy is 78% O and 20% Ca, and the highest one's 74% C and 26% O. With the field that a long polar wave brings, the highest frequency in any direction is 1564 cm⁻¹."]}, "run_times": {"this_calculation": ["Our DFT code, B3LYP DFPT Γ-point phonons with their ground state (10 atoms, 4×4×4 k-mesh): 3.3 min on 16 vCPUs (AMD EPYC).", "Our DFT code, r²SCAN DFPT Γ-point phonons with their ground state, 2 runs (10 atoms): 26 s (108 k-points) and 36 s (4×4×4 k-mesh) on 16 vCPUs.", "Our DFT code, B3LYP single point (10 atoms, 25 k-points): 8 s on 16 vCPUs (Intel Xeon).", "Our DFT code, B3LYP DFPT permittivity and Born charges with their ground state (10 atoms, 25 k-points): 37 s on 16 vCPUs (AMD EPYC).", "Together these used 81 vCPU-minutes."]}}